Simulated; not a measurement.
{"formula": "Ta3NbMoS10", "space_group": "R3m", "property": "magnetic moments under pressure", "method": {"name": "r²SCAN+rVV10, from cells of slightly less and more volume with the shape and atoms relaxed, at 0 K", "program": "dft", "known_error": "In our tests of r²SCAN on three strongly magnetic metals, the net moment's fall with pressure was within 12% of the measured one in two of them, but three times too small in YFe₂, and in 29 crystals whose d ln m/d ln V was 1 or more, another meta-GGA found no magnetic order in half, and typically differed by a factor of two in the rest."}, "notes": ["Its molecules, chains or layers are only weakly bound to one another, so the modulus, and any slope per GPa, is rough.", "The values leave out spin–orbit coupling.", "The remaining notes are on the crystal's structure and ground state.", "r²SCAN+rVV10 can give a metal moments that are too large, or that the real one lacks, and can choose the wrong order."], "caution": "Some of these results are doubtful; see the notes after them.", "structure": {"cell": {"a": 3.298, "c": 92.079}, "sites": [["Ta", "3a", 0, 0, 0], ["Ta", "3a", 0, 0, 0.2009], ["Ta", "3a", 0, 0, 0.4004], ["Nb", "3a", 0, 0, 0.8006], ["Mo", "3a", 0, 0, 0.6003], ["S", "3a", 0, 0, 0.1168], ["S", "3a", 0, 0, 0.151], ["S", "3a", 0, 0, 0.3163], ["S", "3a", 0, 0, 0.3503], ["S", "3a", 0, 0, 0.5172], ["S", "3a", 0, 0, 0.5512], ["S", "3a", 0, 0, 0.7167], ["S", "3a", 0, 0, 0.7507], ["S", "3a", 0, 0, 0.9172], ["S", "3a", 0, 0, 0.9501]], "relaxed_in": "r²SCAN+rVV10", "starting_structure": "a calculated one, made by putting other elements into a structure from the Materials Project or the Crystallography Open Database and relaxing it with the learned potential PET-OMat"}, "values": {"log_moment_slope_with_log_volume": 0.6, "hydrostatic_bulk_modulus_GPa": 38.6}, "ground_state": {"method": "r²SCAN+rVV10", "program": "dft", "energy_above_hull_meV_per_atom": 10, "magnetic_order": "antiferromagnetic"}, "notes_on_the_results": {"notes": ["With 2% less and more volume (steps of 0.02 in ln V), and the shape and atoms relaxed, in the same magnetic order, the pressure changes by +0.87 and −0.68 GPa, which is a bulk modulus of 38.6 GPa. Each 1% of volume changes a by 0.11% and c by 0.78%.", "The integral of the spin density's size, which is 0.17 μB per atom, changes by −1.30% when squeezed and by +1.10% when stretched, so d ln m/d ln V is 0.60.", "Its elastic constants didn't settle whether the structure is mechanically stable, and these results are for it with its symmetry kept.", "The remaining notes are on the crystal's structure and ground state.", "In its magnetic order, a distortion shifts atoms by up to 0.01 Å, which is averaged out in the structure that is given.", "The ground state's bands, in r²SCAN+rVV10, touch or overlap only slightly, and that functional can close a real gap."]}, "run_times": {"this_property": ["r²SCAN+rVV10 relaxation in a fixed cell, 7 runs (60 atoms, 90 k-points, spin-polarised): from 4.6 min (1 step) to 17 min (5 steps) on 16 vCPUs, summing to 75 min."]}}